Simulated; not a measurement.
{"formula": "Cs", "space_group": "Fm-3m", "property": "sound speeds, the Debye temperature, and rough estimates of the thermal conductivity", "method": {"name": "Christoffel's equation for sound, starting from the crystal as relaxed in r²SCAN+D4", "program": "dft", "in_general": "The elastic constants, from strained cells in the ground state's own method, give the speeds and the Debye temperature. Cahill's model gives the conductivity of a glass, and Slack's formula a rough one for the crystal, with no scattering calculated and the anharmonicity guessed from Poisson's ratio. In our test on 51 measured crystals, with r²SCAN's elastic constants, Slack's was typically off by a factor of 2.6, either way. The ground state's own program gives the stresses. Our own scripts fit the elastic constants to them, and apply the published formulas."}, "caution": "Some of these results are doubtful; see the notes after them.", "structure": {"cell": {"a": 7.896}, "sites": [["Cs", "4a", 0, 0, 0]], "relaxed_in": "r²SCAN+D4", "starting_structure": "a calculated one from the Materials Project"}, "values": {"longitudinal_sound_speed_of_a_polycrystal_in_km/s": null, "shear_sound_speed_of_a_polycrystal_in_km/s": null, "Debye_mean_of_the_sound_speeds_in_km/s": null, "highest_sound_speed_in_any_direction_in_km/s": null, "lowest_sound_speed_in_any_direction_in_km/s": null, "acoustic_impedance_of_a_polycrystal_in_MRayl": null, "Debye_temperature_from_the_elastic_constants_in_K": null, "least_lattice_thermal_conductivity_at_300_K_by_Cahill's_model_in_W/(m_K)": null, "lattice_thermal_conductivity_at_300_K_by_Slack's_formula_in_W/(m_K)": null}, "notes_on_the_results": {"notes": ["Sound, from the elastic constants by the DFT code's r²SCAN+D4: there are no speeds to give.", "Elastic constants in GPa (atoms relaxed under strains of about 2%): C₁₁ = 1.9, C₁₂ = 1.8, C₄₄ = 1.3.", "Hill's mean would give a bulk modulus of 1.8 GPa and a shear modulus of 0.5 GPa. Those may be far off, and don't count as results, since a strain in the proportions ε₁ = ε₂ = −0.5, ε₃ = 1 costs too little to tell whether the crystal is mechanically stable.", "A scan of these strained cells with the program dftd4 found no sharp step in D4."]}, "run_times": {"this_calculation": ["r²SCAN+D4 relaxation in a fixed cell for the elastic constants, 2 runs (1 atom, 15×15×15 k-mesh, 1 step): 7 to 8 s each on 16 vCPUs (Intel Xeon).", "r²SCAN+D4 relaxation in a fixed cell for the elastic constants (1 atom, 15×15×15 k-mesh, 1 step): 9 s on 4 vCPUs (AMD EPYC).", "dftd4, D4 dispersion coefficients under strain (1 atom): 1 s on 4 vCPUs (AMD EPYC).", "Together these used 4.7 vCPU-minutes."]}}